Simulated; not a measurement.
{"formula": "Nb2Rh2GaSb", "space_group": "I-42d", "property": "effective masses", "method": {"name": "r²SCAN without spin–orbit coupling or phonons, as the bare bands' conductivity masses, averaged over each edge's carriers at 300 K", "program": "The DFT code and BoltzTraP2 26.3.1", "known_error": "We have no test on the edges of a gap that may lie between d levels, whose masses depend strongly on the functional."}, "notes": ["A carrier's mass is the harmonic mean over directions.", "The distance to the next band is the least at one k-point, among the states within 0.1 eV of the edge.", "Spin–orbit coupling splits a degenerate valence top, and can make the holes' density-of-states mass lighter.", "The remaining notes are on the crystal's structure and ground state.", "In an intermetallic compound, boride, carbide or silicide of a transition metal, the gap in r²SCAN can be too wide as well as too narrow."], "caution": "Some of these results are doubtful; see the notes after them.", "values": {"electron_mass_mₑ": 0.29, "electron_masses_by_direction_mₑ": {"in the ab plane": 0.24, "along c": 0.59}, "electron_density_of_states_mass_mₑ": 0.42, "effective_density_of_conduction_states_at_300_K_per_cm3": 6.8e+18, "conduction_bottom_at": "Γ", "distance_to_the_next_conduction_band_eV": 0.0, "hole_mass_mₑ": 0.5, "hole_masses_by_direction_mₑ": {"in the ab plane": 0.38, "along c": 1.6}, "hole_density_of_states_mass_mₑ": 0.89, "effective_density_of_valence_states_at_300_K_per_cm3": 2.1e+19, "valence_top_at": "Γ", "distance_to_the_next_valence_band_eV": 0.0}, "structure": {"cell": {"a": 6.069, "c": 12.111}, "sites": [["Nb", "8c", 0, 0, 0.2441], ["Rh", "8d", 0.2461, 0.25, 0.125], ["Ga", "4a", 0, 0, 0], ["Sb", "4b", 0, 0, 0.5]], "relaxed_in": "r²SCAN", "starting_structure": "a calculated one from the Open Quantum Materials Database"}, "ground_state": {"method": "r²SCAN", "program": "dft", "energy_above_hull_meV_per_atom": 3, "magnetic_order": "none"}, "notes_on_the_results": {"notes": ["Two bands meet at the valence top.", "The gap of these bands, 0.51 eV, is well under HSE06's with spin–orbit coupling, 0.90, but HSE06 can overstate the gaps of such compounds, so either may be the nearer."]}, "run_times": {"this_property": ["r²SCAN single point with band energies (12 atoms, 5×5×5 k-mesh, bands at 30 k-points): 23 s on 4 vCPUs (AMD EPYC).", "r²SCAN single point with band energies, 5 runs (12 atoms, 5×5×5 k-mesh): from 17 s (bands at 108 k-points) to 32 s (bands at 320 k-points) on 16 vCPUs (AMD EPYC), summing to 1.9 min.", "BoltzTraP2, band interpolation and Boltzmann transport (12 atoms, 7 bands, 453 irreducible k-points): 18 s on 4 vCPUs (Intel Xeon).", "Together these used 34 vCPU-minutes."]}}